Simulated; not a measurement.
{"formula": "ZrInGa2", "space_group": "P4/mmm", "property": "plasma frequency and Fermi velocity", "method": {"name": "r²SCAN", "program": "The DFT code and BoltzTraP2 26.3.1", "known_error": "In our tests on 28 metals, its plasma frequencies missed the measured ones by 13% in the median and were mostly too high, most of all in the magnets Fe and FeSn, at 1.7 and 2.6 times the measured."}, "notes": ["BoltzTraP2 interpolated the bands from 612 irreducible k-points. The sums over the Fermi surface are at 300 K, without spin–orbit coupling. The plasma frequency is Drude's, unscreened. All electrons are taken to have one mean free path λ, which isn't calculated. Correlations that make electrons heavier are left out."], "values": {"plasma_frequency_eV": 6.65, "rms_fermi_velocity_1e5_m_per_s": 8.95, "resistivity_times_mean_free_path_1e-16_ohm_m2": 10.7, "lowest_plasma_frequency_eV": 6.29, "highest_plasma_frequency_eV": 6.82, "resistivity_times_mean_free_path_along_best_axis_1e-16_ohm_m2": 10.1, "resistivity_times_mean_free_path_along_worst_axis_1e-16_ohm_m2": 12.0}, "structure": {"cell": {"a": 4.331, "c": 4.029}, "sites": [["Zr", "1a", 0, 0, 0], ["In", "1c", 0.5, 0.5, 0], ["Ga", "2e", 0, 0.5, 0.5]], "relaxed_in": "r²SCAN", "starting_structure": "a calculated one from the Alexandria database"}, "ground_state": {"method": "r²SCAN", "program": "dft", "energy_above_hull_meV_per_atom": 99, "magnetic_order": "none"}, "notes_on_the_results": {"notes": ["The plasma frequency is 6.82 eV in the ab plane and 6.29 along c, with a root mean square of 6.65. On their own k-mesh, these sums have 0.40 states per eV and atom at the Fermi level.", "The resistivity times λ is 10.1 × 10⁻¹⁶ Ω m² in the ab plane and 12.0 along c, with a harmonic mean of 10.7."]}, "run_times": {"this_property": ["r²SCAN single point with band energies, 5 runs (4 atoms, 588 k-points): from 8 s (bands at 105 k-points) to 17 s (bands at 612 k-points) on 4 vCPUs, summing to 53 s.", "BoltzTraP2, band interpolation and Boltzmann transport, 3 runs (4 atoms, 3 bands): from 9 s (105 irreducible k-points) to 11 s (612 irreducible k-points) on 4 vCPUs (Intel Xeon), summing to 29 s.", "Together these used 5.5 vCPU-minutes."]}}